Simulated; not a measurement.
{"formula": "PdAu2Zn", "space_group": "P4/mmm", "property": "optical response and colour of a metal", "method": {"name": "r²SCAN", "program": "dft", "known_error": "In our tests on 21 metals, its reflectance near 633 nm missed the measured one by 4 percentage points in the median, but by 19 to 28 in copper, TiN and AuAl₂, and in an earlier test by 38 in VN."}, "notes": ["The spectrum is that of independent particles, without local fields or spin–orbit coupling. The free electrons' damping isn't calculated, but taken as 0.1 eV. The transitions between bands are smeared by 0.1 eV, and their lifetimes, which would smooth peaks and dips, are left out.", "A reflectance is a flat surface's at normal incidence, and the colour is that of its mirror reflection in daylight. They and ε are means over polarisations. The film is free-standing and has that mean ε, and the sunlight is AM1.5G. The sphere is far smaller than the wavelength, and a value for a range is a mean over photon energy. The dip is the lowest clear local minimum from 390 to 750 nm, and its place is only rough.", "r²SCAN puts the filled d bands of Au too high, so any transitions from them begin too low, in a true metal by some tenths of an eV.", "The lowest plasmon is taken as the first energy at which ε₁ rises through zero with an ε₂ under 2, or under 5 if that zero is sharp."], "values": {"unscreened_plasma_energy_of_free_electrons_eV": 5.06, "least_unscreened_plasma_energy_over_polarisations_eV": 3.95, "polarisation_of_plasmon_and_onset": "across c", "lowest_plasmon_eV": null, "interband_onset_eV": null, "reflectance_percent": {"450 nm": 52, "550 nm": 61, "633 nm": 66, "650 nm": 66}, "permittivity_at_633_nm": {"ε1": -11, "ε2": 23}, "dip_in_reflectance": {"wavelength_nm": 420, "reflectance_percent": 48}, "interband_ε2": {"0.5 eV": 90, "0.75 eV": 37, "1 eV": 36, "1.25 eV": 33, "1.5 eV": 30, "2 eV": 21, "3 eV": 13, "5 eV": 5.2}, "plasmonic_quality_−ε1/ε2_at_633_nm": 0.5, "colour_CIELAB": {"L*": 83, "a*": -1, "b*": 8, "C*": 8}, "sunlight_absorbed_by_an_opaque_piece_percent": 35, "daylight_through_a_10_nm_film_percent": 24, "width_of_hyperbolic_range_eV": 0.08, "absorption_of_a_small_sphere_in_water_um2_per_um3": {"400 to 700 nm": 18, "700 to 1350 nm": 4.0}, "mean_interband_ε2_from_800_to_2500_nm": 40}, "structure": {"cell": {"a": 3.96, "c": 4.032}, "sites": [["Pd", "1a", 0, 0, 0], ["Au", "2e", 0, 0.5, 0.5], ["Zn", "1c", 0.5, 0.5, 0]], "relaxed_in": "r²SCAN", "starting_structure": "a calculated one from the Alexandria database"}, "ground_state": {"method": "r²SCAN", "program": "dft", "energy_above_hull_meV_per_atom": 0, "magnetic_order": "none"}, "notes_on_the_results": {"notes": ["The free electrons' plasma energy is 5.06 eV (5.5 across c and 3.9 along c). The plasmon is given for light polarised across c, where the crystal conducts best. That polarisation's ε₁ first rises through zero at 7.63 eV, but with an ε₂ of 3.6 that is too damped to count as a plasmon. With such a loss a zero counts only if its width is under a fifth of its energy, and this one's width is more than that energy. That polarisation has no plasmon up to 24 eV.", "Up to 8 eV, the mean ε₂ of the transitions between bands has a local peak of 92 at 0.5 eV. For light polarised across c, the ε₂ of the transitions between bands is already over 1 at 0.3 eV, the lowest energy that is looked at, so no onset is given.", "At 633 nm, depending on the polarisation, it reflects 64% across c and 70% along c, a contrast of 6 points.", "The absorption of a small sphere of it in water has no strong, clear peak between 0.5 and 5 eV, but rises to 81 μm² per μm³ by 5 eV. The sphere's plasmon needs ε₁ near −3.5 and a small ε₂.", "From 0.77 eV to 0.85 eV the crystal is hyperbolic: ε₁ is negative for one polarisation and positive for another, and in both larger in size than ε₂. The loss matters least at 0.80 eV, where ε is −52 + 47i across c and 23 + 21i along c. Its lower end is set by the positive ε₁, and just beyond it ε is 19 + 19i along c. Its upper end is set by the negative ε₁, and just beyond it ε is −41 + 42i across c."]}, "run_times": {"this_property": ["r²SCAN single point with independent-particle optics (4 atoms, 896 k-points, 25 empty bands, k·p interpolation between the k-points): 5.8 min on 4 vCPUs (AMD EPYC)."]}}